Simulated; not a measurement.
{"formula": "Hf2CuSi2", "space_group": "C2/m", "property": "relaxed structure and formation energy", "method": {"name": "r²SCAN", "program": "dft", "known_error": "On alloys and other crystals with few anions or none in our tests, it missed measured formation enthalpies by 0.05 eV per atom and volumes by 1.5% on average. Its competing phases and elements may have used any of our builds. Put on one zero, their energies agreed within 0.13 meV per atom in nine of ten, but about one magnetic run in fifty ended in another state."}, "notes": ["A learned potential took the relaxation's first steps, and DFT finished it. No distortion of lower symmetry was looked for, except any that an order of spins or orbitals brings, so the crystal may be unstable against one.", "The values with spin–orbit coupling rest on a further run, with no atom moved. All the others leave it out.", "The hull is built from a list of measured and predicted phases of these elements, in the same method. Most of those were relaxed by a learned potential and then loosely by DFT, which in a few left the potential's cell as it was.", "In our tests the cohesive energies of 22 transition metals missed by 0.4 eV per atom on average, and a compound carries its elements' errors in proportion.", "The states at the Fermi level are averaged over about 0.1 eV.", "A label such as Hf1 counts that element's sites, in the structure's order.", "The formation energy is relative to hcp Hf, fcc Cu and diamond Si.", "Our list of phases has no other structure of this formula, so none was compared."], "structure": {"cell": {"a": 9.87, "b": 3.808, "c": 9.469, "beta": 117.54}, "sites": [["Hf", "4i", 0.0078, 0, 0.1769], ["Hf", "4i", 0.1936, 0, 0.6053], ["Cu", "4i", 0.2878, 0, 0.1536], ["Si", "4i", 0.3594, 0, 0.935], ["Si", "4i", 0.4754, 0, 0.6116]], "relaxed_in": "r²SCAN", "before_relaxation": {"source": "a calculated one from the Alexandria database", "space_group": "C2/m", "cell": {"a": 9.932, "b": 3.832, "c": 9.509, "beta": 117.49}, "sites": [["Hf", "4i", 0.0081, 0, 0.1772], ["Hf", "4i", 0.1935, 0, 0.6049], ["Cu", "4i", 0.2883, 0, 0.1537], ["Si", "4i", 0.3602, 0, 0.9348], ["Si", "4i", 0.4746, 0, 0.6113]]}}, "values": {"formation_energy_eV_per_atom": -0.723, "energy_above_hull_meV_per_atom": 9, "cohesive_energy_eV_per_atom": 5.91, "band_gap_eV": 0.0, "states_at_fermi_level_per_eV_per_atom": 0.36, "unenhanced_sommerfeld_coefficient_mJ_per_K2_per_mol_of_atoms": 0.84, "density_g_per_cm3": 10.03, "volume_Å3_per_atom": 15.78, "magnetic_order": "none", "formation_energy_with_spin_orbit_eV_per_atom": -0.723, "band_gap_with_spin_orbit_eV": 0.0, "states_at_fermi_level_with_spin_orbit_per_eV_per_atom": 0.36, "dimensions_of_bonding": 3, "is_polar": false, "nearest_neighbours_Å": {"Cu–Si": 2.31, "Hf–Si": 2.71}, "neighbours": {"Hf1": "6 Si (2 at 2.71, 2 at 2.78 and 2 at 2.81 Å), 4 Cu (2 at 2.82, 1 at 2.87 and 1 at 3.14 Å) and 5 Hf at 3.28 to 3.60 Å [1 more Si at 3.27 Å]", "Hf2": "6 Si at 2.73 to 2.90 Å, 2 Cu at 2.91 Å and 7 Hf at 3.30 to 3.60 Å", "Cu": "4 Si (2 at 2.31, 1 at 2.37 and 1 at 2.48 Å) and 6 Hf at 2.82 to 3.14 Å", "Si1": "3 Cu (2 at 2.31 and 1 at 2.48 Å), 1 Si at 2.46 Å and 5 Hf (3 at 2.78 and 2 at 2.81 Å)", "Si2": "1 Cu at 2.37 Å, 1 Si at 2.38 Å (Cu–Si–Si 108°) and 7 Hf at 2.71 to 2.90 Å"}, "shortest_distances_of_other_pairs_Å": {"Cu–Cu": 3.26}, "lowest_mixture_of_other_formulas": [{"formula": "Hf4CuSi4", "space_group": "C2/m", "share_of_atoms": 0.6, "formation_energy_eV_per_atom": -0.793, "structure_is_from": "the Materials Project"}, {"formula": "HfCuSi", "space_group": "Pnma", "share_of_atoms": 0.4, "formation_energy_eV_per_atom": -0.64, "structure_is_from": "the Materials Project"}], "energy_above_that_mixture_meV_per_atom": 9}, "notes_on_the_results": {"notes": ["The relaxed crystal is itself among the listed phases, one from Alexandria.", "No lower state came from starting with parallel spins."]}, "run_times": {"relaxation_and_ground_state": ["The learned potential PET-MAD, first guess at the structure, which DFT may not use (10 atoms): 13 s on 4 vCPUs (AMD EPYC).", "r²SCAN single point, 3 runs (10 atoms): from 9 s (64 k-points, spin-polarised) to 24 s (240 k-points, spin-polarised, light settings) on 4 vCPUs, summing to 42 s.", "r²SCAN single point, 2 runs (10 atoms): 6 s (240 k-points, spin-polarised, light settings) and 12 s (540 k-points) on 16 vCPUs.", "r²SCAN relaxation (10 atoms, 288 k-points, 5 steps): 33 s on 4 vCPUs (Intel Xeon).", "r²SCAN relaxation (10 atoms, 540 k-points, 4 steps): 4 s on one H100 GPU.", "r²SCAN single point with band energies (10 atoms, 300 k-points, bands at 432 k-points): 4 s on one H100 GPU.", "r²SCAN single point with density of states (10 atoms, 144 k-points, 1,152-point k-mesh for the density of states): 12 s on 16 vCPUs (AMD EPYC).", "r²SCAN+SOC single point with density of states (10 atoms, 144 k-points, 1,152-point k-mesh for the density of states): 46 s on 16 vCPUs (AMD EPYC).", "Together these used 26 vCPU-minutes and 8 s of an H100."]}}